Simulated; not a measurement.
{"reaction": "[Zn(H₂O)₆]²⁺ + C₂H₄NO₂⁻ ⇌ [Zn(C₂H₄NO₂)(H₂O)₄]⁺ + 2 H₂O", "what": "Binding of C₂H₄NO₂⁻, to give Zn(II) with 1 × acetohydroxamate, at a net charge of +1", "ligand": {"name": "acetohydroxamate", "as_a_neutral_molecule": "C₂H₅NO₂", "SMILES_without_its_movable_protons,_and_with_its_donors_numbered": "CC(=[O:1])[N-:3][O-:2]"}, "about": "An equilibrium in water at 25 °C and infinite dilution, of the sort that decides what wet etches, cleans and polishes dissolve and keep in solution. A complex here has one central atom, and is given in its lowest form found, with whatever number of bound waters that has. Ions and ligands are crossed to fill series, so many of these species would really precipitate, polymerise or react further, or form too slowly to be seen, and none of that is considered.", "series": ["Binding of C₂H₄NO₂⁻, to give M(II) with 1 × acetohydroxamate, at a net charge of +1", "Binding of L, with a charge of −1, to give Zn(II) with 1 × L, at a net charge of +1", "Binding of C₂H₄NO₂⁻, to give Zn(II) with n × acetohydroxamate, at a net charge of +2 − n"], "method": {"solvent": "There are two models of the water, both inside a continuum. The fuller one gives each solute 12 explicit outer waters, beyond any that are bound to its centre. The other has no outer waters. The continuum has no hydrogen bonds, and hydrates small or highly charged ions too weakly, so without outer waters a reaction that neutralises charge is often too favourable by many powers of ten.", "structures": "The learned potential OrbMol-v2, with a cheap continuum and corrections from DFT, searched the number of bound waters, the donors, the protons' places, the shape and the conformation. The lowest forms were then relaxed in B3LYP-D4 by PySCF, in C-PCM water with SMD's radii, with def2-SVP on H to F, def2-TZVP on heavier atoms (less the main groups' f functions), and diffuse functions on N, chalcogens and halogens. They were ranked by their free energy in ωB97M-V, the main method, less 8 kJ/mol for each bound water, which is our estimate of its gain from outer waters. The lowest was given outer waters, as were any close second and any likely form with one or two more bound waters, which may last only among outer ones. The lowest of those was then taken, by that method and the potential's vibrations, or by DFT's own where those were in doubt. It's used in every method. The model with no outer waters uses the form from which that cluster was begun, which needn't be its own lowest. Except under its clusters, a species is described below as it is with no outer waters.", "outer_waters": "The learned potential searched about 250 arrangements of the outer waters on that form, and B3LYP-D4 relaxed the whole of the likeliest cluster in which the solute keeps its protons and ligands. Its vibrations are from one-sided differences of DFT's forces, less the potential's estimate of their anharmonic error. A solute X has the chemical potential of X(H₂O)₁₂, less that of (H₂O)₁₂ at a twelfth of the liquid's concentration. One minimum so stands for the liquid's many arrangements. Bound waters may come off as it relaxes, which leaves more than 12 outer ones, and those further ones are subtracted at water's own chemical potential. The solute's conformation isn't searched again among the waters, so it may keep an inner hydrogen bond that they would really open. A free ligand, or an ion with only water's ligands, usually has the mean of two or three independent searches. Any CCSD(T) value with outer waters is ωB97M-V's, plus what CCSD(T) changes in the reaction without them, in which each proton is for this counted as H₃O⁺ less H₂O. There is none if a species has another form among the waters.", "free_energies": "All methods share the terms for nuclear motion: a rigid rotor with B3LYP-D4's unscaled harmonic vibrations, from differences of its forces, with Grimme's free-rotor entropy for modes under about 100 cm⁻¹. Small imaginary wavenumbers, which waters' nearly free turns often give, count as real. The terms include the spin's multiplicity and the symmetry number, which for a complex and its clusters is that of its donors on the nearest ideal polyhedron, halved if it's chiral and its ligand isn't. A linear complex has the whole molecule's, if that is larger. Other forms, conformers and orbital degeneracy aren't counted. Solutes are at 1 mol/L, and water is the pure liquid.", "energies": "Final energies are single points by PySCF, in the def2-TZVPD basis with density fitting, in SMD's continuum of water at 25 °C, with SMD18's radii for Br and I and at least 2 Å for each metal. Elements past Kr have def2's scalar-relativistic core potentials, and there is no other relativity, no spin–orbit coupling and no counterpoise correction. The second continuum is C-PCM, with 1.2 times the van der Waals radii (1.32 Å for H, and at least 2.4 Å for metals) and no surface tensions. The values in a vacuum are on the same structures. There most ions with two or more negative charges don't bind their last electrons, which only the basis holds in. CCSD(T) is a composite estimate of its basis limit in a vacuum, with ωB97M-V's solvation energy added: Hartree–Fock in quadruple zeta, MP2's correlation extrapolated from triple and quadruple zeta (both by PySCF), and Psi4's DLPNO-CCSD(T) less its local MP2 in triple zeta, with its normal cut-offs, but for a tight one on pairs and looser ones on triples. The bases are jun-cc-pV(n+d)Z for H, B to F and Al to Cl, cc-pwCVnZ for the d block, and aug-cc-pwCVnZ less its highest diffuse shell for the heavier p block, with core potentials from Cu on. The d block's outer cores and the heavier p block's d shells are correlated, and other cores are frozen. On 14 small reactions of ours, the local approximation was 0.014 eV (0.6% of their mean size) from canonical CCSD(T) on average, and at most 0.04 eV (3%), and bound every complex a little too weakly.", "water": "With outer waters, a water molecule's chemical potential is the step from (H₂O)₁₂ to (H₂O)₁₃, by the means of about 16 searches of each. Without them, it's that of one molecule in the continuum, at 55.34 mol/L.", "properties": "Charges, spins and Wiberg's bond orders are of ωB97M-V's orbitals in SMD, in intrinsic atomic orbitals that are built on the free atoms' Hartree–Fock orbitals. The frontier levels are that calculation's too, where the lowest empty one is often a diffuse state, and the dipole is about the centre of mass.", "tests": "Of 464 species that were searched again with twice the starts, 13 came out over 14 kJ/mol lower with outer waters, which is 2.5 powers of ten in a constant, and 13 as much higher. The largest fall was 25 kJ/mol. Of 925 searches of outer waters on ions that had several, 1 ended over 25 kJ/mol above their middle one, or the lower of two. Such a stray is left out, but wouldn't be noticed in a complex with a ligand, which nearly always has only one. In 189 reactions with no outer waters, ωB97M-V/def2-QZVPPD was 2.9 kJ/mol from the main method on average (4.2% of their free energies' mean size). In 189 reactions with no outer waters, ωB97M-V by Psi4 was 0.9 kJ/mol from the main method on average (1.3% of their free energies' mean size).", "runs": "The runs below include those on rival forms, whose warnings needn't apply to the forms that are used."}, "results": [{"model": "with 12 outer waters", "equation": "[Zn(H₂O)₆]²⁺ + C₂H₄NO₂⁻ ⇌ [Zn(C₂H₄NO₂)(H₂O)₄]⁺ + 2 H₂O", "known_error": "Against 553 binding constants that were measured, or follow from measured constants, ωB97M-V's values with 12 outer waters were 2.5 powers of ten off on average (50% of their mean size), with a mean error of +1.8. The other methods' average misses were: PBE0-D3(BJ) 3.3, r²SCAN-D4 2.9, CCSD(T) 2.5 (on 131). Between like-charged cases that differ only in the ion or the ligand, the 2741 changes were off by 67% of their measured mean size, and 92% of the 1754 of a power of ten or more had the right sign. Within one oxidation state, the 2708 changes were off by 67% of their measured mean size, and 92% of the 1736 of a power of ten or more had the right sign. The check of ωB97M-V, whose marks were 2 powers of ten, 50% and 85%, was missed. For the 172 with a ligand that we class, like this one, as binding by two donors, the mean error was +2.3, with a standard deviation of 1.8. For the 137 with this case's charges, the mean error was +1.3, with a standard deviation of 2.0. For the 45 with this ion, the mean error was +2.7, with a standard deviation of 2.1. For the 3 with this ligand, the mean error was +2.6.", "scatter": "Independent searches of one solute's outer waters scatter by about 6 kJ/mol, which here is a standard deviation of about 1.3 in the value.", "log₁₀ K of binding": {"ωB97M-V": 7.5, "PBE0-D3(BJ)": 8.2, "r²SCAN-D4": 7.4, "CCSD(T)": 8.3}, "agreement": "The 4 methods agree in sign, and span 0.9, or 12% of ωB97M-V's value. They share the structures and the model of the water, whose errors aren't in that spread."}, {"model": "with no outer waters", "equation": "[Zn(H₂O)₆]²⁺ + C₂H₄NO₂⁻ ⇌ [Zn(C₂H₄NO₂)(H₂O)₄]⁺ + 2 H₂O", "known_error": "Against 553 binding constants that were measured, or follow from measured constants, ωB97M-V's values with no outer waters were 9.3 powers of ten off on average (185% of their mean size), with a mean error of +9.3. The other methods' average misses were: PBE0-D3(BJ) 10.0, r²SCAN-D4 10.1, LC-ωPBE-D3(BJ) 10.4, CCSD(T) 9.1 (on 188). Between like-charged cases that differ only in the ion or the ligand, the 2741 changes were off by 121% of their measured mean size, and 93% of the 1754 of a power of ten or more had the right sign. Within one oxidation state, the 2708 changes were off by 120% of their measured mean size, and 93% of the 1736 of a power of ten or more had the right sign. The check of ωB97M-V, whose marks were 2 powers of ten, 50% and 85%, was missed. For the 172 with a ligand that we class, like this one, as binding by two donors, the mean error was +9.8, with a standard deviation of 4.6. For the 137 with this case's charges, the mean error was +7.7, with a standard deviation of 4.2. For the 45 with this ion, the mean error was +8.0, with a standard deviation of 5.3. For the 3 with this ligand, the mean error was +12.1.", "log₁₀ K of binding": {"ωB97M-V": 16.4, "PBE0-D3(BJ)": 16.1, "r²SCAN-D4": 16.3, "LC-ωPBE-D3(BJ)": 16.9, "CCSD(T)": 17.3}, "agreement": "The 5 methods agree in sign, and span 1.2, or 7% of ωB97M-V's value. They share the structures and the model of the water, whose errors aren't in that spread.", "in_another_continuum": {"ωB97M-V in C-PCM": 21.7}}], "free_energy's_parts_kJ_per_mol": {"ωB97M-V energy in a vacuum": -964.0, "ωB97M-V SMD solvation": 884.7, "B3LYP-D4 nuclear motion, with spin and symmetry": -14.5, "total with no outer waters": -93.9, "ωB97M-V change to the model with outer waters": 51.3, "total with 12 outer waters": -42.6}, "species": [{"species": "[Zn(H₂O)₆]²⁺", "spin": "singlet", "coordination_number": 6, "shape": "octahedral", "bonds_to_the_centre": [{"donor": "H₂O", "B3LYP-D4_lengths_Å": [2.12, 2.12, 2.121, 2.125, 2.128, 2.128], "ωB97M-V_bond_orders": [0.11, 0.11, 0.11, 0.11, 0.11, 0.11]}], "ωB97M-V_charges_e": {"Zn": 1.58, "H₂O, on average": 0.07}, "most_positive_proton": {"on": "O", "ωB97M-V_charge_e": 0.436, "B3LYP-D4_bond_length_Å": 0.971}, "ωB97M-V_levels_eV": {"highest filled": -12.048, "lowest empty": 0.319}, "ωB97M-V_dipole_D": 6.14, "ωB97M-V_SMD_solvation_energy_kJ_per_mol": -912.2, "CCSD_T1_diagnostic": 0.0096, "B3LYP-D4_zero_point_energy_kJ_per_mol": 382.4, "B3LYP-D4_symmetric_stretch_of_the_bonds_to_the_centre_cm⁻¹": 347, "symmetry_number": 24, "searched": {"relaxations by the learned potential": 264, "constitutions ranked by DFT": 9, "forms that DFT began to relax": 6}, "other_forms": [{"form": "[Zn(H₂O)₅]²⁺", "spin": "singlet", "shape": "trigonal bipyramidal", "donors": {"H₂O": 5}, "free_energy_above_it_with_no_outer_waters_kJ_per_mol": {"ωB97M-V": 15.4, "PBE0-D3(BJ)": 12.4, "r²SCAN-D4": 18.5, "LC-ωPBE-D3(BJ)": 10.0}}], "its_clusters_with_outer_waters": [{"hydrogen_bonds_given_to_the_outer_waters": 12, "hydrogen_bonds_taken_from_them": 5, "ωB97M-V_charge_on_them_e": 0.56, "B3LYP-D4_bonds_to_the_centre_Å": {"H₂O": [2.102, 2.126, 2.15, 2.161, 2.169, 2.171]}, "ωB97M-V_chemical_potential_less_that_with_no_outer_waters_kJ_per_mol": -14.2}, {"hydrogen_bonds_given_to_the_outer_waters": 12, "hydrogen_bonds_taken_from_them": 5, "ωB97M-V_charge_on_them_e": 0.54, "B3LYP-D4_bonds_to_the_centre_Å": {"H₂O": [2.125, 2.137, 2.139, 2.141, 2.162, 2.184]}, "ωB97M-V_chemical_potential_less_that_with_no_outer_waters_kJ_per_mol": -15.3}, {"hydrogen_bonds_given_to_the_outer_waters": 11, "hydrogen_bonds_taken_from_them": 4, "ωB97M-V_charge_on_them_e": 0.56, "B3LYP-D4_bonds_to_the_centre_Å": {"H₂O": [2.119, 2.123, 2.126, 2.138, 2.162, 2.198]}, "ωB97M-V_chemical_potential_less_that_with_no_outer_waters_kJ_per_mol": -17.9}]}, {"species": "C₂H₄NO₂⁻", "spin": "singlet", "the_ligands'_movable_protons_are_on": {"amide N": 1}, "most_positive_proton": {"on": "N", "ωB97M-V_charge_e": 0.31, "B3LYP-D4_bond_length_Å": 1.021}, "ωB97M-V_most_negative_donor's_charge_e": -0.87, "ωB97M-V_levels_eV": {"highest filled": -7.599, "lowest empty": 1.267}, "ωB97M-V_dipole_D": 9.91, "ωB97M-V_SMD_solvation_energy_kJ_per_mol": -333.8, "CCSD_T1_diagnostic": 0.0193, "B3LYP-D4_zero_point_energy_kJ_per_mol": 171.4, "symmetry_number": 1, "searched": {"relaxations by the learned potential": 132, "constitutions ranked by DFT": 3, "forms that DFT began to relax": 5}, "its_clusters_with_outer_waters": [{"hydrogen_bonds_given_to_the_outer_waters": 1, "hydrogen_bonds_taken_from_them": 6, "ωB97M-V_charge_on_them_e": -0.44, "ωB97M-V_chemical_potential_less_that_with_no_outer_waters_kJ_per_mol": -36.2}, {"hydrogen_bonds_given_to_the_outer_waters": 0, "hydrogen_bonds_taken_from_them": 6, "ωB97M-V_charge_on_them_e": -0.5, "ωB97M-V_chemical_potential_less_that_with_no_outer_waters_kJ_per_mol": -40.7}, {"hydrogen_bonds_given_to_the_outer_waters": 1, "hydrogen_bonds_taken_from_them": 5, "ωB97M-V_charge_on_them_e": -0.44, "ωB97M-V_chemical_potential_less_that_with_no_outer_waters_kJ_per_mol": -32.3}]}, {"species": "[Zn(C₂H₄NO₂)(H₂O)₄]⁺", "spin": "singlet", "coordination_number": 6, "shape": "octahedral", "opposite_each_other": ["H₂O and H₂O", "H₂O and O on N of C₂H₄NO₂", "H₂O and carbonyl O of C₂H₄NO₂"], "bonds_to_the_centre": [{"donor": "O on N of C₂H₄NO₂", "B3LYP-D4_lengths_Å": [2.039], "ωB97M-V_bond_orders": [0.16]}, {"donor": "carbonyl O of C₂H₄NO₂", "B3LYP-D4_lengths_Å": [2.094], "ωB97M-V_bond_orders": [0.13]}, {"donor": "H₂O", "B3LYP-D4_lengths_Å": [2.134, 2.136, 2.188, 2.199], "ωB97M-V_bond_orders": [0.11, 0.1, 0.09, 0.09]}], "ωB97M-V_charges_e": {"Zn": 1.56, "C₂H₄NO₂": -0.8, "H₂O, on average": 0.06}, "the_ligands'_movable_protons_are_on": {"amide N": 1}, "most_positive_proton": {"on": "O", "ωB97M-V_charge_e": 0.434, "B3LYP-D4_bond_length_Å": 0.971}, "ωB97M-V_levels_eV": {"highest filled": -8.614, "lowest empty": 0.472}, "ωB97M-V_dipole_D": 3.21, "ωB97M-V_SMD_solvation_energy_kJ_per_mol": -299.8, "CCSD_T1_diagnostic": 0.0133, "B3LYP-D4_zero_point_energy_kJ_per_mol": 431.5, "symmetry_number": 1, "searched": {"relaxations by the learned potential": 176, "constitutions ranked by DFT": 32, "forms that DFT began to relax": 9}, "other_forms": [{"form": "[Zn(C₂H₄NO₂)(H₂O)₃]⁺", "spin": "singlet", "shape": "trigonal bipyramidal", "donors": {"carbonyl O of C₂H₄NO₂": 1, "O on N of C₂H₄NO₂": 1, "H₂O": 3}, "the_ligands'_movable_protons_are_on": {"amide N": 1}, "free_energy_above_it_with_no_outer_waters_kJ_per_mol": {"ωB97M-V": 4.9, "PBE0-D3(BJ)": 1.3, "r²SCAN-D4": 7.6, "LC-ωPBE-D3(BJ)": -1.2}}], "B3LYP-D4_harmonic_wavenumbers_cm⁻¹": "60i 5 44 68 72 82 89 110 112 122 128 142 145 150 196 211 261 263 282 289 324 394 409 412 418 424 508 516 524 544 554 576 640 678 993 1018 1038 1121 1326 1375 1416 1433 1547 1574 1576 1577 1578 1624 3042 3126 3151 3561 3750 3752 3752 3753 3825 3827 3828 3828", "B3LYP-D4_atoms_Å": "Zn 0.000 0.000 0.000; C -3.229 1.166 2.534; C -2.172 0.538 1.680; O -1.297 1.241 1.078; N -2.157 -0.780 1.555; O -1.229 -1.418 0.797; H -3.895 0.416 2.984; H -3.824 1.860 1.920; H -2.748 1.751 3.332; O 1.111 1.675 -0.723; O 1.283 -1.336 -1.059; O 1.490 -0.146 1.611; O -1.109 0.147 -1.880; H -2.843 -1.370 2.026; H 2.063 1.510 -0.820; H 1.045 2.460 -0.156; H 1.731 -1.990 -0.498; H 0.836 -1.850 -1.751; H 1.726 0.717 1.988; H 1.150 -0.663 2.360; H -2.033 -0.135 -1.783; H -1.155 1.054 -2.225", "its_clusters_with_outer_waters": [{"hydrogen_bonds_given_to_the_outer_waters": 9, "hydrogen_bonds_taken_from_them": 6, "ωB97M-V_charge_on_them_e": 0.17, "B3LYP-D4_bonds_to_the_centre_Å": {"O on N of C₂H₄NO₂": [2.093], "carbonyl O of C₂H₄NO₂": [2.119], "H₂O": [2.114, 2.131, 2.173, 2.202]}, "ωB97M-V_chemical_potential_less_that_with_no_outer_waters_kJ_per_mol": -19.0}], "the_first_cluster's_B3LYP-D4_atoms_Å": "Zn 0.000 0.000 0.000; C -3.238 1.784 2.229; C -2.250 0.946 1.481; O -1.138 1.422 1.083; N -2.552 -0.314 1.234; O -1.685 -1.114 0.547; H -4.136 1.214 2.501; H -3.524 2.644 1.603; H -2.759 2.174 3.140; O 1.512 1.425 -0.392; O 0.796 -1.737 -0.944; O 1.118 -0.647 1.784; O -0.772 0.594 -1.943; H -3.440 -0.764 1.506; H 2.325 1.042 -0.812; H 1.801 1.975 0.378; H 1.664 -1.961 -0.542; H 1.010 -1.508 -1.880; H 1.191 0.049 2.493; H 0.622 -1.397 2.179; H -1.677 0.280 -2.210; H -0.756 1.570 -2.038; O 0.028 3.268 -1.813; H 0.433 3.707 -2.576; H 0.737 2.715 -1.411; O -3.208 -0.315 -2.656; H -3.258 -0.544 -3.596; H -3.318 -1.169 -2.170; O 1.408 -0.527 -3.355; H 0.665 0.027 -3.033; H 2.202 -0.181 -2.896; O -3.328 -2.506 -1.004; H -2.944 -3.337 -1.322; H -2.616 -2.069 -0.457; O 3.550 0.135 -1.585; H 3.632 -0.570 -0.901; H 4.427 0.538 -1.670; O 1.304 1.317 3.601; H 1.582 2.055 3.003; H 2.027 1.217 4.239; O -0.505 4.063 0.863; H -0.845 3.150 1.026; H -0.366 4.066 -0.106; O 1.909 3.148 1.678; H 2.628 3.797 1.708; H 1.085 3.646 1.428; O -3.108 -3.502 3.425; H -3.166 -4.469 3.443; H -2.198 -3.305 3.095; O -4.707 -2.220 1.545; H -4.183 -2.750 2.191; H -4.401 -2.519 0.666; O -0.659 -2.760 2.339; H -1.083 -2.226 1.605; H -0.277 -3.536 1.902; O 3.220 -1.713 0.410; H 3.760 -2.386 0.850; H 2.634 -1.320 1.100"}], "run_times": ["a search by a learned potential (OrbMol-v2, with a cheap continuum), with single points by B3LYP-D4 in C-PCM water in PySCF, 3 runs (3 to 22 atoms): 18 to 226 s each on 8 vCPUs (AMD EPYC, Intel Xeon).", "relaxation of the likeliest forms by B3LYP-D4 in C-PCM water, in PySCF, 2 runs (19 to 25 atoms): 412 to 707 s each on 8 vCPUs (AMD EPYC).", "a search by a learned potential (OrbMol-v2, with a cheap continuum), with single points and forces by B3LYP-D4 in C-PCM water in PySCF, 2 runs (19 to 25 atoms): 164 to 619 s each on 8 vCPUs (AMD EPYC, Intel Xeon).", "relaxation of the likeliest forms by B3LYP-D4 in C-PCM water, in PySCF, 2 runs (3 to 9 atoms): 17 to 93 s each on 4 vCPUs (AMD EPYC).", "vibrations by B3LYP-D4 in C-PCM water, in PySCF, 2 runs (3 to 9 atoms): 5 to 78 s each on 4 vCPUs (AMD EPYC).", "def2-TZVPD single points in PySCF, in four functionals in SMD water, and in ωB97M-V also in C-PCM and a vacuum, 9 runs (3 to 25 atoms): 11 to 895 s each on 4 vCPUs (AMD EPYC, Intel Xeon).", "vibrations by B3LYP-D4 in C-PCM water, in PySCF, 4 runs (16 to 22 atoms): 155 to 706 s each on 16 vCPUs (AMD EPYC, Intel Xeon).", "a search of outer waters by a learned potential (OrbMol-v2, with a cheap continuum), 7 runs (45 to 58 atoms): 548 to 1,111 s each on 32 vCPUs (AMD EPYC, Intel Xeon).", "relaxation with outer waters by B3LYP-D4 in C-PCM water, in PySCF, 7 runs (45 to 58 atoms): 531 to 756 s each on 16 vCPUs (AMD EPYC, Intel Xeon).", "vibrations with outer waters by B3LYP-D4 in C-PCM water, in PySCF, 12 runs (45 to 58 atoms): 1,461 to 2,474 s each on 32 vCPUs (AMD EPYC, Intel Xeon).", "def2-TZVPD single points in PySCF, in three functionals in SMD water, 6 runs (45 to 55 atoms): 572 to 1,275 s each on 16 vCPUs (AMD EPYC, Intel Xeon).", "def2-TZVPD single points in PySCF, in three functionals in SMD water (58 atoms): 1,063 s on 32 vCPUs (AMD EPYC)."]}